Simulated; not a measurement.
{"formula": "Rb4Sm3NpS8", "space_group": "R-3m", "property": "refractive index and optical absorption", "method": {"name": "r²SCAN+rVV10 by independent particles, moved to HSE06's gap, without excitons, local fields, phonons or spin–orbit coupling", "program": "our DFT code", "known_error": "We have no test on magnets or with 4f electrons held in the core, and in our tests on 54 other crystals with direct gaps over 1.2 eV, it missed the refractive index measured below the gap by 3% on average."}, "notes": ["Spin–orbit coupling, which is left out, splits a partly filled f shell, and may change the gap and this spectrum markedly.", "The onsets share the error of HSE06's gap. We have no test on such magnets, and in our tests on four magnetic dioxides of actinides HSE06 missed the measured gap by 0.3 eV on average.", "The remaining notes are on the crystal's structure and ground state.", "Sm is calculated as trivalent, with its 4f electrons held in the core, so their moment and levels are left out. Its PAW file is pslibrary's, regenerated with an added f projector that was set by agreement with VASP.", "Sm's empty 4f level may really lie below the conduction band, and narrow the gap.", "A partly filled 5f shell has several states in r²SCAN, and a calculation can end in one that is up to 0.1 eV per atom above the lowest, with another gap and another ranking of the magnetic orders.", "The ground state's moments on neptunium are the spins alone, without the orbital moments that spin–orbit coupling brings. The real moments on neptunium, and their order, may be quite different, or they may vanish.", "r²SCAN puts the filled 5f levels of neptunium too high and the empty ones too low, so the real gap may be much wider than r²SCAN's.", "With spin–orbit coupling a gap in r²SCAN+rVV10 is usually too narrow, so it needn't be nearer the real one than the gap without.", "The ground state's values with spin–orbit coupling are our DFT code's without it, plus the changes that VASP finds in r²SCAN, since our DFT code can't add it with our PAW files that hold 4f electrons in the core.", "r²SCAN+rVV10 can choose the wrong magnetic order, or give one to a crystal that really has none."], "caution": "Some of these results are doubtful; see the notes after them.", "values": {"refractive_index_at_long_wavelengths": 2.19, "electronic_permittivity": 4.81, "refractive_index_at_589_nm": 2.4, "refractive_index_at_589_nm_by_polarisation": {"across c": 2.52, "along c": 2.15}, "birefringence_at_long_wavelengths": 0.183, "birefringence_at_589_nm": 0.367, "abbe_number": null, "onset_of_direct_absorption_at_1_per_μm_eV": 1.88, "onset_above_band_gap_eV": 0.05, "onset_of_direct_absorption_at_10_per_μm_eV": 4.16, "direct_absorption_at_589_nm_per_μm": 3.3, "efficiency_of_an_ideal_solar_cell_0.5_μm_thick_by_direct_absorption_percent": 24.1}, "structure": {"cell": {"a": 8.283, "c": 22.849}, "sites": [["Rb", "3a", 0, 0, 0], ["Rb", "9e", 0.5, 0, 0], ["Sm", "9d", 0.5, 0, 0.5], ["Np", "3b", 0, 0, 0.5], ["S", "6c", 0, 0, 0.2326], ["S", "18h", 0.1673, 0.8327, 0.5657]], "relaxed_in": "r²SCAN+rVV10", "starting_structure": "a calculated one from the Alexandria database"}, "ground_state": {"method": "r²SCAN+rVV10", "program": "our DFT code", "energy_above_hull_meV_per_atom": 0, "magnetic_order_without_4f_moments": "ferromagnetic", "kind_of_order_is_decided_in_this_method": false}, "notes_on_the_results": {"notes": ["Every transition is moved up by 0.94 eV, which makes the least direct gap 1.83 eV, as in HSE06. That is also its band gap. The calculated cell is nearly 4 copies of a smaller one, whose bands it folds together, so the least direct gap here may be an indirect gap of that smaller cell.", "The transition across r²SCAN+rVV10's least direct gap, at Γ in this cell's folded zone, is weak: its Kane energy 2|p|²/m is 0.29 eV, as a mean over polarisations (0.44 across c and 0.00 along c). Several states lie at each end, and the Kane energy is summed over those at one end. The first transition at that point whose mean Kane energy is 1 eV or more lies 1.33 eV higher.", "Some polarisation reaches 1 per μm at 1.86 eV, and at 3.90 eV all of them do, a spread of 2.04 eV. By axis, it is first reached at 1.86 eV across c and 3.90 eV along c.", "Up to 9 eV, the mean ε₂, smoothed by 0.1 eV, has peaks of 1.1 at 2.4 eV, 0.96 at 3.2 eV, 4.9 at 5.1 eV and 6.9 at 7.6 eV.", "Light of 589 nm lies above the direct gap, so the index there is the real part of a complex one, which we haven't tested and which can change fast with the wavelength. The mean index doesn't rise from 656 nm to 486, where it is 2.40 and 2.28, so it has no Abbe number.", "Sunlight (AM1.5G) offers 18.9 mA/cm² above the band gap of 1.83 eV, of which a film 500 nm thick on a mirror, with no reflection at its front, absorbs 17.2. With only the radiative loss of a perfect absorber with that gap, a film's efficiency would be 24.1%. That is as uncertain as the absorption near the edge.", "The shift exceeds the gap that it corrects, so the strength of the absorption near the edge is uncertain. Where that absorption is strong, the index is uncertain too, even at long wavelengths. In a magnet one shift for all transitions is crude, and those within an ion's own shell, which colour many such crystals, are missing. With Np, spin–orbit coupling could lower the edge by anything from almost nothing to about 1.2 eV, and no value from this spectrum is corrected for that. If p, d or f levels of Np form a band edge, spin–orbit coupling mixes them, which can brighten a weak or forbidden transition, though not one that parity forbids, and can shrink the spread between polarisations. The 4f electrons of Sm are held in the core, so every transition from or to them is missing, and the real crystal can absorb light below these onsets. r²SCAN+rVV10 misplaces the f levels of Np, so the transitions from or to them are unreliable.", "The remaining notes are on the crystal's structure and ground state.", "The magnetic order is undecided, since the lowest states are too close to rank with confidence.", "The gap depends on the order: in r²SCAN+rVV10 and on the same k-points, another state, with opposed spins and no net moment, has a gap that is 0.08 eV wider.", "The ground state's band edges weren't searched for again with spin–orbit coupling, so its gap with that may be too wide."]}, "run_times": {"this_property": ["Our DFT code, HSE06 single point with band energies, 2 runs (16 atoms, 16 k-points, bands at 2 k-points, spin-polarised): 3.1 min each on 16 vCPUs (Intel Xeon).", "Our DFT code, PBEsol+U single point, 2 runs (16 atoms, 9 k-points, spin-polarised): 6 to 55 s each on 4 vCPUs (AMD EPYC).", "Our DFT code, PBEsol+U search for the lowest filling of the orbitals (16 atoms, 9 k-points, spin-polarised, light settings): 8 s on 4 vCPUs (AMD EPYC).", "Our DFT code, r²SCAN+rVV10 single point with independent-particle optics, 2 runs (16 atoms, 98 k-points, spin-polarised): 33 s (1 k-point for the optics, 52 empty bands) and 5.4 min (108 empty bands, k·p interpolation between the k-points) on 16 vCPUs.", "Together these used 3.3 vCPU-hours."]}}